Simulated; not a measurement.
{"formula": "Hf4SnS8", "space_group": "R-3m", "property": "electric field gradients and quadrupole couplings", "method": {"name": "r²SCAN", "program": "dft", "known_error": "In our tests on 74 crystals, 83 quadrupole couplings of various elements lay typically 10% from the measured ones, and within 25% four times in five, though small ones can be far off."}, "notes": ["The gradients are for atoms at rest. Vzz is the tensor's principal value of largest size. A coupling is the size of eQVzz/h, for the isotope's tabulated quadrupole moment Q (Stone, IAEA, INDC(NDS)-0833, 2021). A site's number counts its element's sites in the structure's order.", "Spin–orbit coupling is left out, which can move the gradients at and beside Hf and Sn. In our tests it moved some heavy elements' by next to nothing, and Bi's in Bi₂Se₃ by over half."], "caution": "Some of these results are doubtful; see the notes after them.", "structure": {"cell": {"a": 7.2, "c": 20.687}, "sites": [["Hf", "3a", 0, 0, 0], ["Hf", "9e", 0.5, 0, 0], ["Sn", "3b", 0, 0, 0.5], ["S", "6c", 0, 0, 0.263], ["S", "18h", 0.1666, 0.8334, 0.0729]], "relaxed_in": "r²SCAN", "starting_structure": "a calculated one from the Alexandria database"}, "values": {"sites": {"Hf1": {"Vzz_1e21_V_per_m2": -4.06, "asymmetry": 0.0, "isotope": "177Hf", "quadrupole_coupling_size_MHz": 331, "highest_NQR_line_MHz": 70.9}, "Hf2": {"Vzz_1e21_V_per_m2": -7.3, "asymmetry": 0.55, "isotope": "177Hf", "quadrupole_coupling_size_MHz": 595, "highest_NQR_line_MHz": 123}, "Sn": {"Vzz_1e21_V_per_m2": -3.06, "asymmetry": 0.0}, "S1": {"Vzz_1e21_V_per_m2": -0.3, "asymmetry": 0.0, "Vzz_axis": "along c", "isotope": "33S", "quadrupole_coupling_size_MHz": 0.512, "highest_NQR_line_MHz": 0.256}, "S2": {"Vzz_1e21_V_per_m2": 4.24, "asymmetry": 0.11, "Vzz_axis": "along its bonds to Hf and Sn", "isotope": "33S", "quadrupole_coupling_size_MHz": 7.11, "highest_NQR_line_MHz": 3.56}}}, "ground_state": {"method": "r²SCAN", "program": "dft", "energy_above_hull_meV_per_atom": 108, "magnetic_order": "none"}, "notes_on_the_results": {"notes": ["At S1, a coarser mesh of k-points changes the gradient by 23%.", "By Löwdin's projections, S1's p orbital along the axis of Vzz holds 1.58 electrons, and the two across it 1.53 each on average; S2's p orbital along the axis of Vzz holds 1.48 electrons, and the two across it 1.58 each on average. These counts move charge from anions to cations, so they compare only between sites with like neighbours, and to about 0.03 electron. In our tests an imbalance of under 0.2 electron followed the gradient poorly.", "At Hf1, Hf2 and Sn, a coarser mesh of k-points may change the gradient by up to a quarter, or by 0.04 × 10²¹ V/m² where it is small."]}, "run_times": {"this_property": ["r²SCAN single point with electric field gradients (13 atoms, 675 k-points): 13 s on 16 vCPUs (AMD EPYC).", "r²SCAN single point with electric field gradients (13 atoms, 7×7×7 k-mesh): 26 s on 4 vCPUs (AMD EPYC).", "r²SCAN single point (13 atoms, 7×7×7 k-mesh): 37 s on 4 vCPUs (AMD EPYC).", "Together these used 7.7 vCPU-minutes."]}}